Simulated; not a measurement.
{"formula": "GeSi", "space_group": "F-43m", "property": "point defect", "of": {"defect": "Al on Si's site"}, "method": {"name": "r²SCAN supercell at one k-point, searched from several starting structures in PBEsol, corrected for its size, and set against HSE06's band edges", "program": "VASP 6.6.1, with our DFT code for the band edges and the permittivity, and pydefect 0.10.1 for the correction", "known_error": "Twenty-four acceptors' levels were 0.26 eV from measured ones on average, and mostly too deep; formation energies were 0.5 eV off for Schottky and Frenkel pairs, nearly all in halides, and a like calculation of neutral oxygen vacancies was 0.8 eV off."}, "notes": ["Charges from +1 to −1 were calculated, in a supercell of 54 atoms whose images lie 11.8 Å apart. There, at one mean-value k-point, away from Γ, VASP relaxed eight defect structures with PBEsol, and then, with r²SCAN, the best at each charge that the defect held. A relaxation stops, often at its first step in the second functional, once it is predicted to gain under 4 meV more in the first or 8 meV in the second, and that gain is counted. One that runs out of steps may have up to 50 meV left. The size correction (after Kumagai and Oba) uses a static permittivity of 13.0.", "Only the nearest neighbours are listed, so longer bonds may be left out."], "caution": "Some of these results are doubtful; see the notes after them.", "values": {"host_band_gap_eV": 1.1, "stable_charges": [0, -1], "transition_levels": [{"charges": "0/-1", "above_valence_band_eV": 0.03, "below_conduction_band_eV": 1.07, "kind": "shallow acceptor"}], "formation_energy_with_fermi_level_at_valence_band_top_eV": {"0": 0.7, "-1": 0.74}, "formation_energy_with_fermi_level_in_mid_gap_eV": 0.19, "growth_for_these_energies": {"favours_the_defect": "most", "chemical_potentials_from_elements_at_0_K_eV": {"Al": 0.0, "Si": 0.0}, "in_equilibrium_with": ["the phases into which the crystal would decompose, in its place", "elemental Al", "elemental Si"]}}, "structure": {"cell": {"a": 5.545}, "sites": [["Ge", "4a", 0, 0, 0], ["Si", "4c", 0.25, 0.25, 0.25]], "relaxed_in": "r²SCAN", "starting_structure": "a calculated one from the Materials Project"}, "ground_state": {"method": "r²SCAN", "program": "our DFT code", "energy_above_hull_meV_per_atom": 13, "magnetic_order": "none"}, "notes_on_the_results": {"notes": ["Aligned by the mean electrostatic potential, HSE06's valence-band top lies 0.20 eV below r²SCAN's, and its conduction-band bottom 0.13 eV above r²SCAN's, whose gap is 0.78 eV with the supercell's settings. Unless it is said below, a deep level stays put while those edges move, so its depth changes by that edge's shift.", "The level (0/−1) is shallow: no deeper state of its hole was found by a search that began in PBEsol, and a hydrogen-like model with a calculated band mass of 0.4 free-electron masses binds it by roughly 0.032 eV.", "At a charge of −1, it has 4 Ge at 2.42 Å, where Si had 4 Ge at 2.40 Å.", "These energies put the crystal 13 meV per atom above its competing phases of other formulas, which is within the functional's error, so it is taken as level with them, which narrows the chemical potentials' range or fixes them.", "With the Fermi level less than 0.36 eV below the conduction-band bottom its energy is below zero, so it would form until it had pushed the Fermi level back.", "Another form of this crystal is 5 meV per atom lower, so this one may be unstable to a distortion that this supercell can't hold.", "The remaining notes are on the crystal's structure and ground state.", "At its size, the gap in r²SCAN is typically 20 to 40% too narrow, by our tests, and can be under half the real one."]}, "run_times": {"this_property": ["Our DFT code, r²SCAN single point (2 atoms, 6×6×6 k-mesh): 2 s on 4 vCPUs (AMD EPYC 9R05).", "Our DFT code, HSE06 single point with band energies (2 atoms, 7×7×7 k-mesh, bands at 2 k-points): 6 s on 16 vCPUs (AMD EPYC).", "Our DFT code, r²SCAN single point with band energies (2 atoms, 432 k-points, bands at 4 k-points): 3 s on 4 vCPUs (Intel Xeon 6975P-C).", "Our DFT code, r²SCAN DFPT Γ-point phonons, permittivity and Born charges with their ground state (2 atoms, 7×7×7 k-mesh, 10×10×10 k-mesh for the density and further k-points of its own for the field's response): 12 s on 4 vCPUs (Intel Xeon 6975P-C).", "pydefect, finite-size charge corrections, 7 runs: 2 s each on 4 vCPUs (Intel Xeon), summing to 14 s.", "Its runs, timed or not, include those on the perfect crystal, and any on an element, but not those behind its hull of competing phases."]}}